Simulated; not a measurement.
{"formula": "HgZnS2", "space_group": "Pmn2_1", "property": "elastic stiffness", "method": {"name": "r²SCAN, from the stresses under strains of about 1% with the atoms relaxed, at 0 K", "program": "dft", "known_error": "In our tests of r²SCAN on semiconductors and insulators without moments, the bulk modulus was typically 6% from the measured one (167 crystals), and the shear modulus 4%, mostly too high (57)."}, "notes": ["The constants are the independent ones, in Voigt's notation, with x along a and y in the plane of a and b.", "The first three moduli are a polycrystal's, as Hill's means of Reuss's and Voigt's bounds, and they give the sound speeds and the Debye temperature. The hydrostatic bulk modulus is a single crystal's, in the limit of zero pressure. The minimum conductivity is Cahill's estimate of what vibrations alone would carry in the same solid fully disordered, at high temperature, and isn't the crystal's.", "An elastically stable crystal can still have unstable vibrations.", "The values leave out spin–orbit coupling."], "caution": "The crystal's structure or ground state is in some doubt; see the notes after the results.", "structure": {"cell": {"a": 3.959, "b": 8.032, "c": 5.66}, "sites": [["Hg", "2a", 0, 0.1402, 0], ["Zn", "2a", 0, 0.6165, 0.0062], ["S", "2a", 0, 0.3956, 0.7342], ["S", "2a", 0, 0.8606, 0.7869]], "relaxed_in": "r²SCAN", "starting_structure": "a calculated one from the Alexandria database"}, "values": {"bulk_modulus_GPa": 66.6, "shear_modulus_GPa": 23.3, "young_modulus_GPa": 62.5, "poisson_ratio": 0.34, "elastically_stable": true, "elastic_constants_GPa": {"C11": 97.6, "C12": 36.5, "C13": 55.5, "C22": 114, "C23": 60.0, "C33": 85.9, "C44": 32.4, "C55": 34.1, "C66": 12.9}, "density_g_per_cm3": 6.09, "hydrostatic_bulk_modulus_GPa": 66.4, "bulk_modulus_bounds_GPa": [66.4, 66.8], "shear_modulus_bounds_GPa": [20.9, 25.6], "universal_anisotropy_index": 1.1, "bulk_over_shear_modulus": 2.86, "young_moduli_along_x_y_z_GPa": [61.7, 71.8, 39.0], "linear_compressibilities_along_x_y_z_per_TPa": [5.89, 4.38, 4.77], "longitudinal_sound_speed_km_per_s": 4.0, "transverse_sound_speed_km_per_s": 1.95, "mean_sound_speed_km_per_s": 2.19, "debye_temperature_K": 231, "minimum_lattice_thermal_conductivity_W_per_m_K": 0.55}, "ground_state": {"method": "r²SCAN", "program": "dft", "energy_above_hull_meV_per_atom": 31, "magnetic_order": "none"}, "notes_on_the_results": {"notes": ["The remaining notes are on the crystal's structure and ground state.", "Without spin–orbit coupling, a narrow gap in r²SCAN of a compound of Sb, Te, Hg or Tl can be too wide as well as too narrow."]}, "run_times": {"this_property": ["r²SCAN relaxation in a fixed cell for the elastic constants, 7 runs (8 atoms, 320 k-points): from 13 s (2 steps) to 35 s (5 steps) on 16 vCPUs (AMD EPYC), summing to 2.8 min."]}}